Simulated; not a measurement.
{"formula": "K2CO3", "space_group": "C2/c", "property": "doping limits", "method": {"name": "r²SCAN supercells of the charged native defects, at one k-point, corrected for their size, and set against HSE06's band edges", "program": "VASP 6.6.1, with our DFT code for the band edges and the permittivity, and pydefect 0.10.1 for the correction", "known_error": "Where two crystals' limits differed by 0.75 eV or more, the one with the lower value had reached the higher measured carrier density in 26 of 26 p-type pairs, mostly against three oxides, and 36 of 47 n-type ones, and in wide gaps the limits can be too hopeful by 0.7 eV or more."}, "notes": ["The limits are from vacancies of K, C and O; the vacancy of a whole CO₃ ion; interstitial K, C and O; the antisites O on K, O on C, K on O and C on O. Net charges are in brackets, with any spin. With its electrons paired, each is taken at its usual charges, or, if it has none, at growing charges of both signs, up to one that is too great for it, and beyond 4 only as far as its ions' full charges lead. Unpaired electrons are tried where one of those states has a level for them. A listed state needn't be the defect's stable one anywhere in the gap, and at a high charge may include carriers that the host traps beside it. No molecular ion was calculated as an interstitial. The supercell has 60 atoms, and its images lie 9.5 Å apart. There, at one mean-value k-point, away from Γ, VASP relaxed 69 defect structures with PBEsol, and then, with r²SCAN, each defect's best at each charge that it held. A relaxation stops, often at its first step in the second functional, once it is predicted to gain under 4 meV more in the first or 8 meV in the second, and that gain is counted. One that runs out of steps may have up to 50 meV left. The size correction (after Kumagai and Oba) uses a static permittivity of 5.9 to 7.9 by axis.", "A limit is the Fermi level at which the first of these native defects costs nothing, and says nothing of whether a dopant dissolves or is shallow.", "The remaining notes are on the crystal's structure and ground state.", "The gap in r²SCAN is typically 20 to 30% too narrow, by our tests."], "caution": "Some of these results are doubtful; see the notes after them.", "values": {"host_band_gap_eV": 5.79, "p_type_limit_above_valence_band_eV": null, "n_type_limit_below_conduction_band_eV": 0.81, "growth_for_these_limits": "the best for each doping", "are_only_lower_bounds": true}, "structure": {"cell": {"a": 5.592, "b": 10.033, "c": 6.752, "beta": 100.83}, "sites": [["K", "4a", 0, 0, 0], ["K", "4e", 0, 0.3344, 0.25], ["C", "4e", 0, 0.6681, 0.25], ["O", "4e", 0, 0.7969, 0.25], ["O", "8f", 0.1719, 0.3959, 0.6872]], "relaxed_in": "r²SCAN", "starting_structure": "a calculated one from the Materials Project"}, "ground_state": {"method": "r²SCAN", "program": "our DFT code", "energy_above_hull_meV_per_atom": 0, "magnetic_order": "none"}, "notes_on_the_results": {"notes": ["Aligned by the mean electrostatic potential, HSE06's valence-band top lies 0.89 eV below r²SCAN's, and its conduction-band bottom 0.31 eV above r²SCAN's, whose gap is 4.60 eV with the supercell's settings. The chemical potentials are bounded by the crystal's competing phases, calculated in our DFT code with r²SCAN at 0 K, and by O₂ at 1000 K and 1 bar, with free energies from CODATA and the NIST-JANAF tables. Any lower form of its own formula is ignored.", "p-type limit: not settled, since the whole cell rearranged around K on O (3+), which might pin first. The structures that did settle put it at −0.06 eV or more, counted from the valence-band top into the gap. Only with the Fermi level at that value would the CO₃ vacancy (2+) cost nothing. This is with chemical potentials, counted from the elements at 0 K, of −2.97 eV for K, −2.24 eV for C and −1.10 eV for O, in equilibrium with O₂ gas at 1000 K and 1 bar and solid K₂C₂O₅ from our own calculations. The limit depends on how stable solid K₂C₂O₅ really is, for which only a predicted structure was used.", "In that growth, with the Fermi level at the valence-band top, the formation energies, in the order in which the donors would pin it, are 0.12 eV for the CO₃ vacancy (2+), 0.49 eV for the O vacancy (2+), 1.12 eV for interstitial K (+), 1.49 eV for the O vacancy (+, spin 1/2), 2.89 eV for the CO₃ vacancy (+, spin 1/2), 7.50 eV for C on O (2+) and 7.26 eV for C on O (+, spin 1/2). Where a defect costs more at a greater charge, by these energies it never takes that charge with the Fermi level in the gap. For interstitial C (4+) and K on O (+) there is only a rough estimate from PBEsol, by which each would pin the Fermi level later. Around the CO₃ vacancy (2+), its 11 nearest K (at first 3.26 to 3.91 Å away) move by up to 0.4 Å outwards and 0.1 Å inwards, counted from where the ion's middle was.", "n-type limit: 0.81 eV, counted from the conduction-band bottom into the gap. With the Fermi level there, the K vacancy (−) costs nothing. This is in the growth that favours n-type doping most, with chemical potentials, counted from the elements at 0 K, of 0.00 eV for K, −0.06 eV for C and −3.80 eV for O, in equilibrium with elemental K and solid KC₈ from the Materials Project.", "In that growth, with the Fermi level at the conduction-band bottom, the formation energies, in the order in which the acceptors would pin it, are −0.81 eV for the K vacancy (−), −0.64 eV for interstitial O (2−), 1.43 eV for C on O (2−), 1.18 eV for C on O (−, spin 1/2), 1.81 eV for interstitial O (−, spin 1/2), 7.19 eV for O on C (2−), 3.66 eV for K on O (−), 4.18 eV for O on K (−) and 8.06 eV for O on C (−, spin 1/2). Where a defect costs more at a greater charge, by these energies it never takes that charge with the Fermi level in the gap. For the C vacancy (4−), O on K (3−), a lower form of O on C (2−), O on C (4−) and O on C (3−) there is only a rough estimate from PBEsol, by which each would pin the Fermi level later. Around the K vacancy (−), its 6 nearest O (at first 2.63 to 2.73 Å away) move by 0.1 to 0.3 Å outwards.", "HSE06 often falls short in a gap this wide. DD-RSH-CAM, a hybrid whose exact exchange follows the crystal's screening in r²SCAN, puts the band edges 9.0 eV apart, by our DFT code and without spin–orbit coupling. In oxides that is often 0.5 eV or more too wide. With its edges in place of HSE06's, the same defects would give an n-type limit of 1.69 eV. That can't be trusted across so large a difference, but the limits from HSE06 are probably too hopeful.", "O on K (+), O on C (2+), O on C (+), C on O (4+) and C on O (3+) are left out, since each doesn't hold that charge here, and takes electrons from the valence band or from distant atoms. O on C (6−), K on O (3−), K on O (2−), C on O (4−) and C on O (3−) are left out, since each doesn't hold that charge here, and gives electrons to the conduction band or to distant atoms. Whether a defect holds a charge was tested only in PBEsol or r²SCAN, so a state that is left out might be held with the Fermi level between r²SCAN's band edge and HSE06's. One of the runs for each of O on K (+) and O on K (3−) gave no usable energy, so a cheaper form may have been missed.", "A self-trapped electron in the perfect crystal, which isn't counted here, costs nothing with the Fermi level 1.06 eV below the conduction-band bottom, so by this method it pins the Fermi level there first.", "Another form of this crystal is 2 meV per atom lower, so this one may be unstable to a distortion that this supercell can't hold."]}, "run_times": {"this_property": ["Our DFT code, r²SCAN single point (12 atoms, 48 k-points): 5 s on 4 vCPUs (AMD EPYC).", "Our DFT code, HSE06 single point with band energies (12 atoms, 30 k-points, bands at 1 k-point): 27 s on 16 vCPUs (AMD EPYC).", "Our DFT code, r²SCAN single point with band energies (12 atoms, 108 k-points, bands at 4 k-points): 6 s on 4 vCPUs (AMD EPYC).", "Our DFT code, r²SCAN DFPT Γ-point phonons, permittivity and Born charges with their ground state (12 atoms, 48 k-points, further k-points of its own for the field's response): 20 s on 16 vCPUs (AMD EPYC).", "pydefect, finite-size charge corrections, 82 runs: 2 to 3 s each on 4 vCPUs, summing to 3.5 min.", "Our DFT code, r²SCAN DFPT permittivity and Born charges with their ground state (12 atoms, 48 k-points, further k-points of its own for the field's response): 10 s on 16 vCPUs (AMD EPYC).", "Our DFT code, RPA@r²SCAN dielectric matrix at one q-point with its ground state (12 atoms, 3 k-points, 776 empty bands, 150 eV screening cutoff): 8 s on 16 vCPUs (AMD EPYC).", "Our DFT code, DD-RSH-CAM single point (12 atoms, 30 k-points): 24 s on 16 vCPUs (AMD EPYC).", "Our DFT code, DD-RSH-CAM's screened stand-in single point with band energies (12 atoms, 30 k-points, bands at 1 k-point): 22 s on 16 vCPUs (AMD EPYC).", "Its runs, timed or not, include those on the perfect crystal, and any on an element, but not those behind its hull of competing phases."]}}